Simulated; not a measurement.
{"formula": "MnAmOTe2", "space_group": "C2/m", "property": "relaxed structure and formation energy", "method": {"name": "r²SCAN", "program": "dft", "known_error": "On compounds of Pa to Cm in our tests, with or without rVV10, it missed over 50 measured formation enthalpies by 0.07 to 0.08 eV per atom and 147 volumes by 2.2% on average."}, "notes": ["DFT took every step of the relaxation. No distortion of lower symmetry was looked for, except any that an order of spins or orbitals brings, so the crystal may be unstable against one.", "The values with spin–orbit coupling rest on a further run, with no atom moved and the spins started along c. All the others leave it out. With Pa to Cm we haven't tested the coupling's effect on the formation energy against measurement, and it can differ much between functionals and between programs.", "The hull is built from a list of measured and predicted phases of these elements, in the same method. Most of those were relaxed by a learned potential and then loosely by DFT, which in a few left the potential's cell as it was.", "In our tests the cohesive energies of 22 transition metals missed by 0.4 eV per atom on average, and a compound carries its elements' errors in proportion.", "In our tests the cohesive energies of Th to Cm missed by up to 1 eV per atom.", "The density takes Am's mass number as 243.", "The states at the Fermi level are averaged over about 0.1 eV.", "A label such as Mn1 counts that element's sites, in the structure's order.", "Our list of phases has no other structure of this formula, so none was compared.", "Nearly all the compounds of Am from which the hull is built are copies of like elements' compounds, so a missing competing phase is likelier than usual.", "A partly filled 5f shell has several states in r²SCAN, and a calculation can end in one that is up to 0.1 eV per atom above the lowest, with another gap and another ranking of the magnetic orders. In our tests, r²SCAN's volumes for metals with moments on americium ran from 4 to 15% too large. In our tests against measurement, r²SCAN bound trivalent americium too weakly, by about 0.8 eV for each Am atom, and tetravalent by 0.4. So it can make americium divalent where it really isn't.", "The moments on americium are the spins alone, without the orbital moment. In trivalent americium, the usual kind, the orbital moment cancels the spin, so americium may really have no moment.", "Americium has no stable isotope, so this crystal is radioactive.", "DFT can miss strong correlation in the 5f bands of americium, so the real states at the Fermi level may be quite different.", "r²SCAN can give a metal moments that are too large, or that the real one lacks, and can choose the wrong order."], "caution": "Some of these results are doubtful; see the notes after them.", "values": {"formation_energy_eV_per_atom": -1.549, "energy_above_hull_meV_per_atom": 55, "cohesive_energy_eV_per_atom": 4.13, "band_gap_eV": 0.0, "states_at_fermi_level_per_eV_per_atom": 0.71, "unenhanced_sommerfeld_coefficient_mJ_per_K2_per_mol_of_atoms": 1.66, "density_g_per_cm3": 8.44, "volume_Å3_per_atom": 22.39, "magnetic_order": "ferromagnetic", "kind_of_order_is_decided_in_this_method": true, "net_moment_μB_per_formula_unit": 10.1, "formation_energy_with_spin_orbit_eV_per_atom": -1.563, "band_gap_with_spin_orbit_eV": 0.0, "states_at_fermi_level_with_spin_orbit_per_eV_per_atom": 0.93, "dimensions_of_bonding": 3, "is_polar": false, "nearest_neighbours_Å": {"Mn–O": 2.01, "Am–O": 2.37, "Mn–Te": 2.71}, "neighbours": {"Mn1": "6 Te (4 at 2.71 and 2 at 2.79 Å) [MnTe₆ octahedron, angles 84 to 96°]", "Mn2": "2 O at 2.01 Å (180° apart) and 4 Te at 2.86 Å [MnO₂Te₄ octahedron, angles 87 to 93°]", "Am": "3 O (1 at 2.37 and 2 at 2.39 Å) and 5 Te (2 at 3.37, 1 at 3.38 and 2 at 3.45 Å) [2 more Te at 3.95 to 4.04 Å]", "O": "1 Mn at 2.01 Å and 3 Am (1 at 2.37 and 2 at 2.39 Å)", "Te1": "3 Mn (1 at 2.79 and 2 at 2.86 Å) and 3 Am (2 at 3.37 and 1 at 3.38 Å)", "Te2": "2 Mn at 2.71 Å (96° apart) and 2 Am at 3.45 Å"}, "shortest_distances_of_other_pairs_Å": {"Mn–Am": 3.61, "Am–Am": 3.65}, "lowest_mixture_of_other_formulas": [{"formula": "Am2O2Te", "space_group": "I4/mmm", "share_of_atoms": 0.5, "formation_energy_eV_per_atom": -2.723, "structure_is_by_analogy": true}, {"formula": "MnTe", "space_group": "P4/nmm", "share_of_atoms": 0.4, "formation_energy_eV_per_atom": -0.607, "structure_is_from": "our own calculations"}, {"formula": "Te", "share_of_atoms": 0.1}], "energy_above_that_mixture_meV_per_atom": 55}, "structure": {"cell": {"a": 12.027, "b": 4.026, "c": 9.255, "beta": 91.71}, "sites": [["Mn", "2a", 0, 0, 0], ["Mn", "2d", 0, 0.5, 0.5], ["Am", "4i", 0.2235, 0, 0.3381], ["O", "4i", 0.3387, 0, 0.55], ["Te", "4i", 0.056, 0, 0.7101], ["Te", "4i", 0.3528, 0, 0.9512]], "relaxed_in": "r²SCAN", "before_relaxation": {"source": "a guess, made by putting other elements into another crystal's structure, with its cell estimated from like compounds, by learned potentials and a fit to DFT's volumes", "left_out_as_compressed": true, "compared_with": "the relaxed cell, which is over 3% larger"}}, "notes_on_the_results": {"notes": ["Through its 6 Te, Mn1 shares faces with 2 Am, edges with 2 Mn, and corners with 4 Mn (Mn–Te–Mn 127°) and 8 Am. Through its 2 O and 4 Te, Mn2 shares faces with 2 Am, edges with 2 Mn and 4 Am, and corners with 4 Mn (Mn–Te–Mn 127°) and 4 Am. Through its 3 O and 5 Te, Am shares faces with 2 Mn and 2 Am, edges with 2 Mn and 2 Am, and corners with 6 Mn and 4 Am.", "The formation energy is relative to antiferromagnetic δ-Mn (lower in r²SCAN than its usual form), distorted double hcp Am (antiferromagnetic in r²SCAN, unlike the real metal), O₂ molecules and trigonal Te.", "The MnTe in the mixture lies 49 meV per atom below its usual form, which is in space group P6_3/mmc (COD 1537607).", "The relaxed crystal is itself among the listed phases, one built by analogy with a form of CeMnOTe₂.", "Spin–orbit coupling's change in the states at the Fermi level is so large that it may come from a sharp peak in the density of states, and is then unreliable."]}, "run_times": {"relaxation_and_ground_state": ["r²SCAN single point, 2 runs (10 atoms, spin-polarised): 46 s (40 k-points) and 3.6 min (48 k-points) on 4 vCPUs.", "r²SCAN single point, 18 runs (spin-polarised): from 15 s (10 atoms, 144 k-points, light settings) to 5.0 min (40 atoms, 48 k-points, light settings) on 16 vCPUs, summing to 19 min.", "r²SCAN relaxation, 4 runs (spin-polarised): from 2.5 min (10 atoms, 200 k-points, 11 steps) to 3.7 min (20 atoms, 84 k-points, 8 steps) on 16 vCPUs (AMD EPYC), summing to 11 min.", "r²SCAN single point with band energies (10 atoms, 384 k-points, bands at 277 k-points, spin-polarised): 1.8 min on 16 vCPUs (Intel Xeon).", "r²SCAN single point with density of states (10 atoms, 96 k-points, 768-point k-mesh for the density of states, spin-polarised): 38 s on 16 vCPUs (AMD EPYC).", "r²SCAN+SOC single point with density of states (10 atoms, 96 k-points, 768-point k-mesh for the density of states): 4.0 min on 16 vCPUs (AMD EPYC).", "Together these used 10 vCPU-hours."]}}